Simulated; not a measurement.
{"formula": "Ca2Y3Te6", "space_group": "C2/m", "property": "plasma frequency and Fermi velocity", "method": {"name": "r²SCAN+rVV10", "program": "The DFT code and BoltzTraP2 26.3.1", "known_error": "In our tests on 28 metals, its plasma frequencies missed the measured ones by 13% in the median and were mostly too high, most of all in the magnets Fe and FeSn, at 1.7 and 2.6 times the measured."}, "notes": ["BoltzTraP2 interpolated the bands from 1241 irreducible k-points. The sums over the Fermi surface are at 300 K, without spin–orbit coupling. The plasma frequency is Drude's, unscreened. All electrons are taken to have one mean free path λ, which isn't calculated. Correlations that make electrons heavier are left out."], "values": {"plasma_frequency_eV": 2.62, "rms_fermi_velocity_1e5_m_per_s": 5.63, "resistivity_times_mean_free_path_1e-16_ohm_m2": 41.0, "lowest_plasma_frequency_eV": 2.33, "highest_plasma_frequency_eV": 2.76, "resistivity_times_mean_free_path_along_best_axis_1e-16_ohm_m2": 37.7, "resistivity_times_mean_free_path_along_worst_axis_1e-16_ohm_m2": 48.5}, "structure": {"cell": {"a": 7.538, "b": 13.052, "c": 7.691, "beta": 109.06}, "sites": [["Ca", "4g", 0, 0.1663, 0], ["Y", "2c", 0, 0, 0.5], ["Y", "4h", 0, 0.3323, 0.5], ["Te", "4i", 0.2551, 0, 0.2546], ["Te", "8j", 0.2492, 0.3352, 0.2535]], "relaxed_in": "r²SCAN+rVV10", "starting_structure": "a calculated one from the Alexandria database"}, "ground_state": {"method": "r²SCAN+rVV10", "program": "dft", "energy_above_hull_meV_per_atom": 4, "magnetic_order": "none"}, "notes_on_the_results": {"notes": ["The plasma frequency is 2.33 eV at 5° from the normal to the ab plane and 2.76 across that direction, with a root mean square of 2.62. On their own k-mesh, these sums have 0.27 states per eV and atom at the Fermi level.", "The resistivity times λ is 37.7 × 10⁻¹⁶ Ω m² at 9° from a, 38.4 along b and 48.5 at 9° from the normal to the ab plane, with a harmonic mean of 41.0."]}, "run_times": {"this_property": ["r²SCAN+rVV10 single point with band energies, 7 runs (11 atoms, 135 k-points): from 17 s (bands at 68 k-points) to 56 s (bands at 1,241 k-points) on 16 vCPUs (AMD EPYC), summing to 3.3 min.", "BoltzTraP2, band interpolation and Boltzmann transport, 4 runs (11 atoms, 3 bands): from 2 s (68 irreducible k-points) to 7 s (1,241 irreducible k-points) on 4 vCPUs (AMD EPYC), summing to 14 s.", "Together these used 54 vCPU-minutes."]}}